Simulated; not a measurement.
{"formula": "InTaO4", "space_group": "C2/m", "property": "effective masses", "method": {"name": "r²SCAN without spin–orbit coupling or phonons, as the bare bands' conductivity masses, averaged over each edge's carriers at 300 K", "program": "The DFT code and BoltzTraP2 26.3.1", "known_error": "We have no test on bands as narrow as its holes', whose masses depend strongly on the functional, and whose real carriers often hop as small polarons, while in our tests the electrons' masses of 12 semiconductors were 8% off HSE06's."}, "notes": ["A carrier's mass is the harmonic mean over directions.", "The distance to the next band is the least at one k-point, among the states within 0.1 eV of the edge.", "Coordinates of k are in the reciprocal axes of the conventional cell.", "The remaining notes are on the crystal's structure and ground state.", "In a wide-gap oxide of Ti, V, Nb, Ta, Mo or W, the gap in r²SCAN is typically 0 to 15% below the measured edge of absorption, by our tests."], "caution": "The crystal's structure or ground state is in some doubt; see the notes after the results.", "structure": {"cell": {"a": 13.255, "b": 3.889, "c": 6.949, "beta": 107.44}, "sites": [["In", "4i", 0.1928, 0, 0.2952], ["Ta", "4i", 0.0994, 0, 0.7135], ["O", "4i", 0.0509, 0, 0.3726], ["O", "4i", 0.1311, 0, 0.9861], ["O", "4i", 0.2465, 0, 0.6477], ["O", "4i", 0.3739, 0, 0.3069]], "relaxed_in": "r²SCAN", "starting_structure": "a calculated one from the Alexandria database"}, "values": {"electron_mass_mₑ": 0.73, "electron_masses_by_direction_mₑ": {"along b": 0.65, "at 34° from a": 0.66, "at 34° from the normal to the ab plane": 0.95}, "electron_density_of_states_mass_mₑ": 0.71, "effective_density_of_conduction_states_at_300_K_per_cm3": 1.5e+19, "conduction_bottom_at": "Γ", "distance_to_the_next_conduction_band_eV": 0.46, "hole_mass_mₑ": 3.6, "hole_masses_by_direction_mₑ": {"along b": 1.7, "at 3° from c": 5.2, "at 3° from the normal to the bc plane": 20}, "hole_density_of_states_mass_mₑ": 6.5, "effective_density_of_valence_states_at_300_K_per_cm3": 4.1e+20, "valence_top_at": "near k = (0, 0.5, 0)", "distance_to_the_next_valence_band_eV": 0.04}, "ground_state": {"method": "r²SCAN", "program": "dft", "energy_above_hull_meV_per_atom": 55, "magnetic_order": "none"}, "notes_on_the_results": {"notes": ["The remaining notes are on the crystal's structure and ground state.", "The crystal lies 55 meV per atom above another structure of this formula, a measured one (COD 4329321) in space group P2/c."]}, "run_times": {"this_property": ["r²SCAN single point with band energies, 5 runs (12 atoms, 72 k-points): from 6 s (bands at 109 k-points) to 9 s (bands at 320 k-points) on 16 vCPUs, summing to 41 s.", "r²SCAN single point with band energies (12 atoms, 72 k-points, bands at 1 k-point): 8 s on 4 vCPUs (AMD EPYC).", "BoltzTraP2, band interpolation and Boltzmann transport (12 atoms, 5 bands, 480 irreducible k-points): 8 s on 4 vCPUs (AMD EPYC).", "Together these used 12 vCPU-minutes."]}}